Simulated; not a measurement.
{"subject": "rutile GeO₂ with Ce on 4.17% of the Ge sites (1.5×10²¹ cm⁻³)", "series": ["Dopants on 4.17% of the Ge sites of rutile GeO₂ (1.5×10²¹ cm⁻³)", "Ce on Ge in rutile GeO₂"], "host": {"name": "rutile GeO₂", "space_group": "P4_2/mnm", "conventional_vectors_ang": {"a": [4.412, 0.0, 0.0], "b": [0.0, 4.412, 0.0], "c": [0.0, 0.0, 2.87]}, "about": "Its lattice was relaxed beforehand in our DFT code, with r²SCAN.", "conduction_edge_at": "Γ", "valence_edge_at": "Γ"}, "cell": {"about": "One neutral dopant in a periodic cell with the undoped lattice, so the dopants form an ordered array, all of them substitutional, with no pairs, clusters or compensating defects. It doesn't show whether so much can be dissolved, or how much of it would be active in a real sample. In particular, one neutral dopant can't form a negative DX centre by taking another's electron.", "formula": "Ge23O48Ce", "nearest_dopants_apart_ang": 8.8, "vectors_ang": [[0.0, 8.823, 0.0], [-8.823, 0.0, 0.0], [4.412, 4.412, 8.61]]}, "structure": {"method": "r²SCAN in VASP 6.6.1 (our patched build), on a k-mesh of 3×3×3, through Γ, with our own optimiser. PBEsol first relaxed 6 starts with no symmetry in a cell of 72 atoms: the dopant on its site, with its neighbours moved out or in, with a bond broken in either of two ways, and shaken. r²SCAN then relaxed the lowest few there, each with the symmetry that it nearly had, and the best once more with no symmetry and a bond stretched. A form with less symmetry is taken only if it's lower by about 0.03 eV. In r²SCAN, a dopant whose valence differs from the replaced atom's began with a moment, and unless one is given lost it, or was lower without it. A hybrid's own relaxation, which wasn't run, might trap a carrier that this leaves free.", "site": "Ge site, beside 6 O", "point_group": "mmm", "keeps_the_site's_symmetry": true, "dopant's_move_ang": 0.0, "bonds_ang": ["O 2.125", "O 2.125", "O 2.142", "O 2.142", "O 2.142", "O 2.142"], "the_replaced_atom's_bonds_ang": ["O 1.878", "O 1.878", "O 1.878", "O 1.878", "O 1.908", "O 1.908"], "atoms_near_the_dopant_ang": ["Ce 0.000 0.000 0.000", "O 1.502 1.502 0.000", "O -1.502 -1.502 0.000", "O -0.924 0.924 1.698", "O -0.924 0.924 -1.698", "O 0.924 -0.924 1.698", "O 0.924 -0.924 -1.698", "Ge 0.000 0.000 -2.980", "Ge 0.000 0.000 2.980", "O -2.992 1.300 0.000", "O -1.300 2.992 0.000", "O 1.300 -2.993 0.000", "O 2.992 -1.300 0.000", "O 1.371 1.371 -2.876", "O -1.371 -1.371 2.876", "O -1.371 -1.371 -2.876", "O 1.372 1.371 2.876", "Ge -2.227 2.227 1.471", "Ge 2.227 -2.227 1.471", "Ge -2.227 2.227 -1.471", "Ge 2.227 -2.227 -1.471", "Ge 2.270 2.270 1.456", "Ge 2.270 2.270 -1.456", "Ge -2.270 -2.270 1.456", "Ge -2.270 -2.270 -1.456", "O 0.877 3.579 1.438", "O 3.579 0.877 1.438", "O 0.877 3.579 -1.438", "O 3.579 0.877 -1.438", "O -3.579 -0.877 1.438", "O -0.877 -3.579 1.438", "O -3.579 -0.877 -1.438", "O -0.877 -3.579 -1.438"], "other_forms": [{"energy_over_it_eV": 0.0, "site": "Ge site, beside 6 O", "point_group": "mm2", "keeps_the_site's_symmetry": false, "dopant's_move_ang": 0.19, "bonds_ang": ["O 2.104", "O 2.104", "O 2.130", "O 2.130", "O 2.187", "O 2.187"]}], "notes": ["Another site or form lies close, and the other methods might prefer it."]}, "lattice_strain": {"method": "r²SCAN in VASP 6.6.1 (our patched build): the doped cell's stress, less the undoped cell's and corrected for the plane waves' cutoff and the forces left on its atoms, over the host's stiffness. This is the strain that would free the cell, to first order, averaged over the dopant's orientations. It includes the free carriers' own effect. The bands below are at the undoped lattice, and the gap's further change is the undoped host's under this strain, in r²SCAN.", "known_error": "Against measured lattices, for 17 dopants in Si, Ge, diamond, GaAs, GaSb and two oxides, the median error in the strain over the dopants' density was 0.25 Å³, or 9%, with every sign right, which passed our check. In those oxides, Nb's in SrTiO₃ was 1% too large, and Sn's in In₂O₃ 37% too small. It has no layered host.", "mean_linear_strain_percent": 0.927, "by_axis_percent": {"across c": 0.844, "along c": 1.094}, "linear_strain_over_the_dopants'_density_ang3": 6.22, "gap's_further_change_eV": -0.393}, "bands": {"method": "Each method is a self-consistent run in VASP 6.6.1 (our patched build) on the structure above, with a Gaussian smearing of 0.08 eV and no spin–orbit coupling. Our own script unfolds its orbitals by projecting them on the host's Bloch states. A doped cell's band edge is where most of the weight of the host's edge state has gone, so the dopant's own states may lie in the gap beyond it. Where the dopant splits degenerate states, an edge or valley is the mean of those that fold onto one k-point of the cell. Changes are from the same cell with no dopant, and an edge's own shift is against the mean potential at the cores of the host's atoms beyond the dopant's neighbours. A share on an atom is that of the weight within all the atoms' spheres. Carriers count as free where over half of their orbital (or 35%, if that gives a whole number of them) lies on the host's few states nearest the edge, or nearly all on its nearest dozen, and the edge itself holds some. Two filled orbitals that share one such state evenly count as one. The plane waves reach 430 eV, with the PAW files Ce_GW, Ge_d_GW and O_GW. The array folds host states near the conduction edge onto each other, and the dopant's self-consistent potential mixes them. The scattering potential is the root-mean-square matrix element between those that first become nearly level, about 1.54 eV from the edge and 0.73 Å⁻¹ apart, times the cell's volume. Where a second band is nearly level at the same wavevector, the mean includes the element with it too, which may be zero by symmetry. In the Born approximation the rate of scattering between them goes as its square. It isn't a mobility, and says nothing of scattering between other states. It's left out where the dopant mixes them strongly with further levels. Levels are from the doped cell's valence edge, and their ranges are over the k-points that were run. The dopant's own are the states with over a quarter of their weight on it, within the energies that were looked at.", "known_error": "For 11 isovalent dopants in tetrahedral hosts and In₂O₃, HSE06's change of gap, with the lattice free, always had the measured sign, and a median error of 0.02 eV, or 18% (15 to 34% in the meta-GGAs). It missed our check on the differences between one host's dopants. In our tests on F in ZnO and Al in Si, a cutoff of 620 eV with finer grids moved the meta-GGAs' change of gap, Fermi level and mass by at most 1%. For Al in 54 atoms of Si, a finer k-mesh moved HSE06's by 3%, 1% and under 1%. The array's shape matters. For 147 dopants in two shapes of cell, scaled to one concentration, r²SCAN's change of gap differed by a median of 0.012 eV (28% of it), and for one in ten by over 0.04 eV, or more than its own size.", "HSE06, a screened hybrid": {"k_mesh": "2×2×2, shifted off Γ", "spin": "It was run without spin.", "outcome": "It gives no free carriers.", "undoped_gap_eV": 3.72, "gap_change_eV": 0.26, "conduction_edge": {"shift_eV": 0.275, "weight_kept_percent": 89, "on_the_dopant_percent": 0.2}, "valence_edge": {"shift_eV": 0.015, "weight_kept_percent": 95, "on_the_dopant_percent": 0.0}, "gap_between_the_cell's_filled_and_empty_bands_at_the_k_points_run_eV": 3.981, "scattering_potential_for_electrons_eV_ang3": 2.0, "dopant's_own_levels": [{"shell": "f", "lies": "in the conduction band", "mean_eV": 4.72, "range_eV": [4.45, 5.04], "filled_percent": 0, "on_the_dopant_percent": 94}], "energies_looked_at_eV": [-1.2, 7.5]}, "r²SCAN, a meta-GGA": {"k_mesh": "4×4×4, shifted off Γ", "spin": "It was run without spin.", "outcome": "It gives no free carriers.", "undoped_gap_eV": 2.453, "gap_change_eV": 0.265, "conduction_edge": {"shift_eV": 0.276, "weight_kept_percent": 88, "on_the_dopant_percent": 0.2}, "valence_edge": {"shift_eV": 0.011, "weight_kept_percent": 95, "on_the_dopant_percent": 0.0}, "gap_between_the_cell's_filled_and_empty_bands_at_the_k_points_run_eV": 2.571, "conduction_band_at_the_level_that_one_electron_for_each_dopant_would_reach": {"slope_over_the_undoped_band's": 0.86, "with_only_the_seven_nearest_put_down_to_the_array": 0.84, "with_the_array's_own_slowing": 0.83, "weight_kept_percent": 75, "on_the_dopant_percent": 7.4, "mostly_in_its_shell": "f", "on_the_replaced_atom_when_undoped_percent": 2.3}, "scattering_potential_for_electrons_eV_ang3": 6.0, "impurity_bands_in_the_gap": [{"mean_eV": 2.57, "range_eV": [2.57, 2.57], "filled_percent": 0, "on_the_dopant_percent": 99, "on_its_neighbours_percent": 0, "can_hold_electrons": 2}], "dopant's_own_levels": [{"shell": "f", "lies": "in the gap", "mean_eV": 2.57, "range_eV": [2.57, 2.57], "filled_percent": 0, "on_the_dopant_percent": 99}, {"shell": "f", "lies": "in the conduction band", "mean_eV": 3.12, "range_eV": [2.83, 3.59], "filled_percent": 0, "on_the_dopant_percent": 91}], "energies_looked_at_eV": [-1.2, 6.2], "notes": ["The cell's own gap is narrower than that between these edges, since other states lie between them."]}, "TASK, a meta-GGA made for band gaps": {"k_mesh": "4×4×4, shifted off Γ", "spin": "It was run without spin.", "outcome": "It gives no free carriers.", "undoped_gap_eV": 3.386, "gap_change_eV": 0.258, "conduction_edge": {"shift_eV": 0.264, "weight_kept_percent": 89, "on_the_dopant_percent": 0.2}, "valence_edge": {"shift_eV": 0.005, "weight_kept_percent": 95, "on_the_dopant_percent": 0.0}, "gap_between_the_cell's_filled_and_empty_bands_at_the_k_points_run_eV": 2.866, "conduction_band_at_the_level_that_one_electron_for_each_dopant_would_reach": {"slope_over_the_undoped_band's": 0.92, "with_only_the_seven_nearest_put_down_to_the_array": 0.9, "with_the_array's_own_slowing": 0.89, "weight_kept_percent": 86, "on_the_dopant_percent": 1.9, "mostly_in_its_shell": "f", "on_the_replaced_atom_when_undoped_percent": 2.4}, "scattering_potential_for_electrons_eV_ang3": 10.0, "impurity_bands_in_the_gap": [{"mean_eV": 3.08, "range_eV": [2.87, 3.22], "filled_percent": 0, "on_the_dopant_percent": 98, "on_its_neighbours_percent": 2, "can_hold_electrons": 8}, {"mean_eV": 3.54, "range_eV": [3.52, 3.55], "filled_percent": 0, "on_the_dopant_percent": 92, "on_its_neighbours_percent": 5, "can_hold_electrons": 2}], "dopant's_own_levels": [{"shell": "f", "lies": "in the gap", "mean_eV": 3.08, "range_eV": [2.87, 3.22], "filled_percent": 0, "on_the_dopant_percent": 98}, {"shell": "f", "lies": "in the conduction band", "mean_eV": 3.71, "range_eV": [3.52, 3.86], "filled_percent": 0, "on_the_dopant_percent": 90}], "energies_looked_at_eV": [-1.1, 7.1], "notes": ["The cell's own gap is narrower than that between these edges, since other states lie between them."]}, "LAK, a meta-GGA made for gaps and bonding": {"k_mesh": "4×4×4, shifted off Γ", "spin": "It was run without spin.", "outcome": "It gives no free carriers.", "undoped_gap_eV": 2.87, "gap_change_eV": 0.268, "conduction_edge": {"shift_eV": 0.278, "weight_kept_percent": 88, "on_the_dopant_percent": 0.2}, "valence_edge": {"shift_eV": 0.011, "weight_kept_percent": 95, "on_the_dopant_percent": 0.0}, "gap_between_the_cell's_filled_and_empty_bands_at_the_k_points_run_eV": 2.678, "conduction_band_at_the_level_that_one_electron_for_each_dopant_would_reach": {"slope_over_the_undoped_band's": 0.9, "with_only_the_seven_nearest_put_down_to_the_array": 0.88, "with_the_array's_own_slowing": 0.87, "weight_kept_percent": 81, "on_the_dopant_percent": 4.2, "mostly_in_its_shell": "f", "on_the_replaced_atom_when_undoped_percent": 2.4}, "scattering_potential_for_electrons_eV_ang3": 6.0, "impurity_bands_in_the_gap": [{"mean_eV": 2.68, "range_eV": [2.68, 2.68], "filled_percent": 0, "on_the_dopant_percent": 99, "on_its_neighbours_percent": 0, "can_hold_electrons": 2}, {"mean_eV": 3.05, "range_eV": [3.02, 3.09], "filled_percent": 0, "on_the_dopant_percent": 97, "on_its_neighbours_percent": 1, "can_hold_electrons": 4}], "dopant's_own_levels": [{"shell": "f", "lies": "in the gap", "mean_eV": 2.68, "range_eV": [2.68, 2.68], "filled_percent": 0, "on_the_dopant_percent": 99}, {"shell": "f", "lies": "in the gap", "mean_eV": 3.09, "range_eV": [3.02, 3.16], "filled_percent": 0, "on_the_dopant_percent": 97}, {"shell": "f", "lies": "in the conduction band", "mean_eV": 3.59, "range_eV": [3.41, 3.72], "filled_percent": 0, "on_the_dopant_percent": 89}], "energies_looked_at_eV": [-1.2, 6.6], "notes": ["The cell's own gap is narrower than that between these edges, since other states lie between them."]}, "agreement": "The methods agree on the number of free carriers. At the undoped lattice the gap widens in HSE06, r²SCAN, TASK and LAK."}, "run_times": ["PBEsol relaxation of a doped cell in VASP, 6 runs (72 atoms): 370 to 971 s each on 8 vCPUs (AMD EPYC, Intel Xeon).", "r²SCAN relaxation of a doped cell in VASP, 3 runs (72 atoms): 1,180 to 2,095 s each on 32 vCPUs (AMD EPYC).", "r²SCAN stress of the doped cell in VASP (72 atoms): 1,227 s on 32 vCPUs (AMD EPYC).", "r²SCAN stress of the undoped cell in VASP (72 atoms): 632 s on 32 vCPUs (Intel Xeon).", "r²SCAN bands of the doped cell in VASP (72 atoms): 1,580 s on 32 vCPUs (Intel Xeon).", "r²SCAN bands of the undoped cell in VASP (72 atoms): 678 s on 32 vCPUs (AMD EPYC).", "TASK bands of the doped cell in VASP (72 atoms): 843 s on 32 vCPUs (Intel Xeon).", "TASK bands of the undoped cell in VASP (72 atoms): 548 s on 32 vCPUs (AMD EPYC).", "LAK bands of the doped cell in VASP (72 atoms): 1,132 s on 32 vCPUs (AMD EPYC).", "LAK bands of the undoped cell in VASP (72 atoms): 404 s on 32 vCPUs (AMD EPYC).", "HSE06 bands of the doped cell in VASP (72 atoms): 8,093 s on 32 vCPUs (AMD EPYC).", "HSE06 bands of the undoped cell in VASP (72 atoms): 4,300 s on 32 vCPUs (Intel Xeon)."]}